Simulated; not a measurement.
{"property": "how strain changes a hop's barrier", "host": "fcc Ir", "formula": "Ir", "defect": "In on a site of Ir paired with a vacancy of Ir", "symbol": "In_Ir–v_Ir", "method": "Plane-wave PAW DFT, in a supercell of 108 sites with 4×4×4 k-points, Methfessel–Paxton smearing of 0.2 eV and the defect's own symmetry, at 0 K and without vibrations, dispersion or spin–orbit coupling. The starts are the lowest form and the highest saddle of the lowest path for long-range travel that a search with elastic bands had found in r²SCAN, without strain and with an older build. That path keeps the vacancy within 3.9 Å of the guest. PBEsol relaxed the atoms to 0.005 eV/Å without strain, and to 0.01 at each strain of the series. The saddle, to twice those forces, came from a minimum-mode search on 2×2×2 k-points that tested its curvature and order once but not its ends, and was mostly followed by relaxations across that mode and our own Newton steps along it. r²SCAN and RPBE each moved the atoms again, without strain. Each method has its own lattice and elastic constants, and its cutoff's middle is 390 eV in PBEsol, 570 eV in r²SCAN and 390 eV in RPBE. Each relaxed cell was searched for lower electronic states of that symmetry. A strained one starts from the unstrained structure and magnetic order, so another form may come lower under strain. Dipoles come from the stress less the perfect supercell's, averaged over the defect's own symmetry.", "known_error": "This kind missed its check against measurements. The main methods missed five measured migration volumes, all small and four of them in metals, by 93% of their mean size on average, and one in its sign. PBEsol came within 15% on average of ten activation volumes of diffusion in Cu, Ag, Au and Al, but those are mostly the vacancy's formation. Five interstitials' anisotropies at rest in bcc metals came within 4% on average, though four were measured only as one range. No compound or saddle's anisotropy was checked. The k-mesh suits the barrier and the migration volume, in which its error mostly cancels, but is coarse for each state's own relaxation volume and dipole. ", "definitions": "Strain and stress are positive in tension. The conventional cell's a lies along x and its b in the plane of x and y, and tensors are listed as xx, yy, zz, yz, xz and xy. The elastic dipole is minus the formation energy's slope in the strain, with the atoms' chemical potentials fixed. The relaxation volume is that energy's slope in the pressure, where 1 Å³ is 6.24 meV/GPa. It's the crystal's change of volume at a fixed number of sites. An atom's listed neighbours are only its nearest, and may leave out bonds that are over about a tenth longer. So these volumes and the series leave out the new site that a vacancy's atom may take elsewhere, which its formation volume and enthalpy would include. The barrier is the saddle's energy over the lowest form's, which needn't lie beside it, and leaves out the defect's formation. The migration dipole is the saddle's less the mean over the lowest form's orientations, and a positive migration volume means that pressure raises the barrier. Under biaxial strain the crystal is a film on the named plane with a free face, and under uniaxial stress a bar along the named direction with free sides, both by linear elasticity. Slopes are for the printed orientation under each equivalent plane or direction. The series takes at each sign the one that lowers the energy most, as if the defect could turn, and does so for the form and the saddle separately, so it gives the easiest copy of this hop, which needn't be enough for long-range travel. The barrier's slopes hold only while a strain splits the lowest form's orientations by less than kT.", "notes": [], "host_crystal": {"space_group": "Fm-3m", "a_b_c_Å": {"PBEsol": [3.83, 3.83, 3.83], "r²SCAN": [3.845, 3.845, 3.845], "RPBE": [3.886, 3.886, 3.886]}, "volume_per_atom_Å3": {"PBEsol": 14.05, "r²SCAN": 14.21, "RPBE": 14.67}, "bulk_modulus_GPa": {"PBEsol": 387, "r²SCAN": 378, "RPBE": 332}, "elastic_constants_in_PBEsol_GPa": {"C11": 649, "C12": 257, "C44": 286}}, "lowest_form": {"structure_in_PBEsol": {"point_group_within_0.04_Å": "mm2", "in_words": "One In has 11 Ir at 2.69 to 2.92 Å, and lies 0.20 Å from a site of Ir, which in the perfect crystal has 12 neighbours at a mean 2.71 Å. A site of Ir, which in the perfect crystal has 12 neighbours at a mean 2.71 Å, is empty, with 1 In at 2.50 Å and 11 Ir at 2.66 to 2.75 Å from its middle.", "nearest_atoms_Å": ["In -0.89 -0.89 0.00", "Ir -1.00 2.76 0.00", "Ir 2.76 -1.00 0.00", "Ir 2.77 2.77 0.00", "Ir 0.89 2.78 1.89", "Ir 2.78 0.89 1.89", "Ir 0.89 2.78 -1.89", "Ir 2.78 0.89 -1.89", "Ir 0.93 -1.02 1.97", "Ir -1.02 0.93 1.97", "Ir 0.93 -1.02 -1.97", "Ir -1.02 0.93 -1.97", "Ir -2.96 0.92 0.00", "Ir 0.92 -2.96 0.00", "Ir -2.96 -1.03 1.93", "Ir -1.03 -2.96 1.93", "Ir -2.96 -1.03 -1.93", "Ir -1.03 -2.96 -1.93", "Ir -2.95 -2.95 0.00"]}, "Bader_charges_and_volumes_in_PBEsol": "In +0.90 e and 13.0 Å³", "elastic_dipole_eV": {"PBEsol": [-2.7, -2.7, 1.3, 0.0, 0.0, -2.0], "r²SCAN": [-2.5, -2.5, 1.5, 0.0, 0.0, -2.1], "RPBE": [-1.4, -1.4, 2.4, 0.0, 0.0, -2.0]}, "relaxation_volume_Å3": {"PBEsol": -0.6, "r²SCAN": -0.5, "RPBE": -0.1}}, "saddle": {"structure_in_PBEsol": {"point_group_within_0.04_Å": "m", "in_words": "One In has 12 Ir at 2.70 to 2.96 Å, and lies 0.15 Å from a site of Ir, which in the perfect crystal has 12 neighbours at a mean 2.71 Å. One Ir lies between the sites, with 4 Ir at 2.45 to 2.52 Å. A site of Ir, which in the perfect crystal has 12 neighbours at a mean 2.71 Å, is empty, with 1 In at 2.55 Å and 10 Ir at 2.58 to 2.85 Å from its middle. A site of Ir, which in the perfect crystal has 12 neighbours at a mean 2.71 Å, is empty, with 11 Ir at 2.59 to 2.85 Å from its middle.", "nearest_atoms_Å": ["In -2.08 -0.67 0.00", "Ir 0.71 0.31 0.00", "Ir 1.68 1.17 2.08", "Ir 1.68 1.17 -2.08", "Ir -0.26 -0.80 2.05", "Ir -0.26 -0.80 -2.05", "Ir 1.58 2.94 0.00", "Ir 3.45 1.07 0.00", "Ir -0.19 -2.66 0.00", "Ir -2.17 3.01 0.00", "Ir 3.53 -2.67 0.00", "Ir -2.19 1.18 1.97", "Ir -0.28 3.04 1.91", "Ir 3.55 -0.80 1.92", "Ir -2.19 1.18 -1.97", "Ir -0.28 3.04 -1.91", "Ir 3.55 -0.80 -1.92", "Ir 1.66 -2.69 1.91", "Ir 1.66 -2.69 -1.91", "Ir -4.12 1.17 0.00"]}, "Bader_charges_and_volumes_in_PBEsol": "In +0.90 e and 12.5 Å³; Ir +0.02 e and 17.0 Å³", "elastic_dipole_eV": {"PBEsol": [1.7, -1.5, 19.5, 0.0, 0.0, -4.2], "r²SCAN": [2.3, -0.4, 19.6, 0.0, 0.0, -4.5], "RPBE": [3.0, 0.1, 19.1, 0.0, 0.0, -4.1]}, "relaxation_volume_Å3": {"PBEsol": 2.7, "r²SCAN": 3.0, "RPBE": 3.6}}, "hop": {"largest_moves_between_its_ends": "Ir by (-1.8, 1.9, 0.0) Å", "barrier_eV": {"PBEsol": 2.95, "r²SCAN": 2.84, "RPBE": 2.66}, "migration_dipole_eV": {"PBEsol": [3.1, -0.1, 20.9, 0.0, 0.0, -4.2], "r²SCAN": [3.4, 0.7, 20.8, 0.0, 0.0, -4.5], "RPBE": [3.1, 0.3, 19.2, 0.0, 0.0, -4.1]}, "migration_volume_Å3": {"PBEsol": 3.3, "r²SCAN": 3.5, "RPBE": 3.6}, "slopes_of_the_barrier": {"meV_per_%_of_biaxial_strain": {"(1 1 1), (1 1 -1)": {"PBEsol": -161, "r²SCAN": -169, "RPBE": -154}, "(1 -1 -1), (1 -1 1)": {"PBEsol": -76, "r²SCAN": -79, "RPBE": -71}}, "meV_per_%_of_strain_under_uniaxial_stress": {"[1 0 0]": {"PBEsol": 28, "r²SCAN": 26, "RPBE": 23}, "[0 1 0]": {"PBEsol": 69, "r²SCAN": 61, "RPBE": 59}, "[0 0 1]": {"PBEsol": -200, "r²SCAN": -196, "RPBE": -183}}}, "classical_rates_with_an_assumed_prefactor_of_1e13_per_s": {"at_400_°C": {"log10_of_hops_per_s": {"PBEsol": -9.1, "r²SCAN": -8.3, "RPBE": -6.9}, "factor_at_1_GPa_of_pressure": {"PBEsol": 0.7, "r²SCAN": 0.68, "RPBE": 0.68}, "range_of_the_methods_in_decades": 2.2}}}, "agreement_of_the_methods": "Each of the defect's volumes and slopes has 3 methods. Of the 7 that aren't close to zero, they agree on every sign, and their range is a median 9% of the largest size.", "series_in_PBEsol": {"hydrostatic_pressure": {"volume_change_%": [-1.5, 0.0, 1.5], "pressure_GPa": [6.04, 0.0, -5.57], "lowest_form": {"mean_distance_from_In_to_its_11_nearest_Ir_Å": [2.757, 2.776, 2.794], "mean_distance_from_an_empty_site_of_Ir_to_its_neighbours_Å": [2.665, 2.682, 2.7]}, "saddle": {"mean_distance_from_In_to_its_12_nearest_Ir_Å": [2.775, 2.792, 2.81], "mean_distance_from_an_empty_site_of_Ir_to_its_neighbours_less_any_that_has_left_its_site_Å": [2.712, 2.728, 2.744]}, "barrier_eV": [3.071, 2.951, 2.832]}, "biaxial_strain_on_(1 1 1)_unless_another_is_named": {"strain_%": [-2.0, -1.0, 0.0, 1.0, 2.0], "stress_GPa": [-19.63, -9.21, 0.0, 8.11, 15.22], "volume_change_per_unit_strain": 1.49, "lowest_form": {"plane": ["(1 -1 -1)", "(1 -1 -1)", null, "(1 1 1)", "(1 1 1)"], "mean_distance_from_In_to_its_11_nearest_Ir_Å": [2.746, 2.76, 2.776, 2.797, 2.82], "mean_distance_from_an_empty_site_of_Ir_to_its_neighbours_Å": [2.65, 2.666, 2.682, 2.7, 2.72]}, "saddle": {"plane": ["(1 -1 -1)", "(1 -1 -1)", null, "(1 1 1)", "(1 1 1)"], "mean_distance_from_In_to_its_12_nearest_Ir_Å": [2.76, 2.776, 2.792, 2.811, 2.832], "mean_distance_from_an_empty_site_of_Ir_to_its_neighbours_less_any_that_has_left_its_site_Å": [2.696, 2.711, 2.728, 2.744, 2.76]}, "barrier_eV": [3.066, 3.029, 2.951, 2.805, 2.646]}, "uniaxial_stress_along_[1 0 0]_unless_another_is_named": {"strain_%": [-1.0, 0.0, 1.0], "stress_GPa": [-5.1, 0.0, 4.96], "volume_change_per_unit_strain": 0.43, "lowest_form": {"direction": ["[1 0 0]", null, "[0 0 1]"], "mean_distance_from_In_to_its_11_nearest_Ir_Å": [2.772, 2.776, 2.784], "mean_distance_from_an_empty_site_of_Ir_to_its_neighbours_Å": [2.677, 2.682, 2.687]}, "saddle": {"direction": ["[0 1 0]", null, "[0 0 1]"], "mean_distance_from_In_to_its_12_nearest_Ir_Å": [2.788, 2.792, 2.798], "mean_distance_from_an_empty_site_of_Ir_to_its_neighbours_less_any_that_has_left_its_site_Å": [2.723, 2.728, 2.732]}, "barrier_eV": [2.888, 2.951, 2.784]}}, "run_times": ["PBEsol relaxation and search for lower states of the perfect supercell, in the DFT code (108 atoms): 64 s on 32 vCPUs (AMD EPYC).", "PBEsol relaxation and search for lower states, in the DFT code (107 atoms): 280 s on 32 vCPUs (AMD EPYC).", "PBEsol relaxations and searches for lower states under strain of the perfect supercell, in the DFT code, 6 runs (108 atoms): 132 to 537 s each on 32 vCPUs (AMD EPYC).", "PBEsol relaxations and searches for lower states under strain, in the DFT code, 3 runs (107 atoms): 674 to 2,012 s each on 32 vCPUs (AMD EPYC, Intel Xeon).", "PBEsol saddle search, in the DFT code (107 atoms): 377 s on 32 vCPUs (AMD EPYC).", "PBEsol saddle search and search for lower states, in the DFT code (107 atoms): 597 s on 32 vCPUs (Intel Xeon).", "PBEsol saddle searches and searches for lower states under strain, in the DFT code, 3 runs (107 atoms): 1,642 to 2,451 s each on 32 vCPUs (AMD EPYC, Intel Xeon).", "r²SCAN relaxation and search for lower states of the perfect supercell, in the DFT code (108 atoms): 136 s on 32 vCPUs (AMD EPYC).", "r²SCAN relaxation and search for lower states, in the DFT code (107 atoms): 961 s on 32 vCPUs (Intel Xeon).", "r²SCAN saddle search and search for lower states, in the DFT code (107 atoms): 1,712 s on 32 vCPUs (AMD EPYC).", "RPBE relaxation and search for lower states of the perfect supercell, in the DFT code (108 atoms): 66 s on 32 vCPUs (AMD EPYC).", "RPBE relaxation and search for lower states, in the DFT code (107 atoms): 336 s on 32 vCPUs (AMD EPYC).", "RPBE saddle search and search for lower states, in the DFT code (107 atoms): 655 s on 32 vCPUs (Intel Xeon)."]}